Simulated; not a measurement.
{"formula": "C10H13AgO2S2", "space_group": "P-1", "property": "band gap", "method": {"name": "HSE06, without phonons or spin–orbit coupling, but for the values that name the coupling", "program": "dft", "known_error": "In our tests on 80 compounds of Cu or Ag, HSE06 missed the measured gap by 0.35 eV on average, and was usually too narrow."}, "notes": ["Coordinates of k are in the reciprocal axes of the conventional cell."], "structure": {"cell": {"a": 6.802, "b": 7.504, "c": 12.241, "alpha": 77.03, "beta": 86.63, "gamma": 74.23}, "sites": [["Ag", "2i", 0.085, 0.1521, 0.4577], ["H", "2i", 0.0948, 0.2737, 1.0113], ["H", "2i", 0.1577, 0.2046, 0.8211], ["H", "2i", 0.1513, 0.3852, 0.1768], ["H", "2i", 0.1909, 0.3939, 0.6376], ["H", "2i", 0.2418, 0.7169, 0.8988], ["H", "2i", 0.3031, 0.5149, 0.5191], ["H", "2i", 0.338, 0.1622, 0.2133], ["H", "2i", 0.4091, 0.9262, 0.6281], ["H", "2i", 0.4135, 0.3788, 0.1584], ["H", "2i", 0.451, 0.8454, 0.1894], ["H", "2i", 0.4333, 0.8075, 0.5146], ["H", "2i", 0.4559, 0.3821, 0.6401], ["H", "2i", 0.5162, 0.7781, -0.0009], ["C", "2i", 0.0257, 0.751, 0.0327], ["C", "2i", 0.0102, 0.2104, 0.861], ["C", "2i", 0.1055, 0.8639, 0.3113], ["C", "2i", 0.1431, 0.8235, 0.196], ["C", "2i", 0.2151, 0.746, 0.9821], ["C", "2i", 0.3056, 0.4718, 0.6104], ["C", "2i", 0.3046, 0.3139, 0.2099], ["C", "2i", 0.3326, 0.8191, 0.1446], ["C", "2i", 0.3686, 0.7804, 0.0383], ["C", "2i", 0.4401, 0.7884, 0.6056], ["O", "2i", 0.0665, 0.1432, 0.6448], ["O", "2i", 0.2448, 0.9038, 0.3567], ["S", "2i", 0.2391, 0.6816, 0.6678], ["S", "2i", 0.3062, 0.3529, 0.3496]], "relaxed_in": "r²SCAN+rVV10", "starting_structure": "a measured one from the Crystallography Open Database"}, "values": {"band_gap_eV": 3.75, "gap_type": "direct", "valence_top_at": "zone-boundary point k = (0, 0, 0.5)", "conduction_bottom_at": "zone-boundary point k = (0, 0, 0.5)", "least_direct_gap_eV": 3.75, "band_gap_with_spin_orbit_eV": 3.74}, "ground_state": {"method": "r²SCAN+rVV10", "program": "dft", "energy_above_hull_meV_per_atom": 154, "band_gap_eV": 2.78, "magnetic_order": "none"}, "notes_on_the_results": {"notes": ["The conduction bands are as low at a point near k = (0.05, 0.16, 0.44), to within 0.01 eV.", "The gap with spin–orbit coupling is HSE06's, less the 0.01 eV that the coupling takes from the gap in r²SCAN on this structure."]}, "run_times": {"this_property": ["HSE06 single point with band energies (56 atoms, 18 k-points, bands at 7 k-points): 69 s on 32 vCPUs (AMD EPYC).", "r²SCAN single point, 2 runs (56 atoms): 10 s (18 k-points) and 32 s (90 k-points) on 16 vCPUs (AMD EPYC).", "r²SCAN single point with band energies, 3 runs (56 atoms, 18 k-points): from 15 s (bands at 30 k-points) to 27 s (bands at 90 k-points) on 16 vCPUs (AMD EPYC), summing to 65 s.", "r²SCAN+SOC single point with band energies (56 atoms, 18 k-points, with a search for the band edges over many further k-points): 37 s on 16 vCPUs (AMD EPYC).", "Together these used 75 vCPU-minutes.", "Of these, the runs added for a study of the band edges with spin–orbit coupling (methods run: r²SCAN, r²SCAN+SOC) used 38 vCPU-minutes.", "A calculation may also rest on runs that weren't added for it."]}}